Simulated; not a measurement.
{"formula": "Na4NiI6F", "space_group": "Cm", "property": "electric field gradients and quadrupole couplings", "method": {"name": "r²SCAN+U+rVV10 (U = 2.4 eV on Ni)", "program": "our DFT code", "known_error": "In our tests on 74 crystals, none a known magnet or with a U, 83 quadrupole couplings lay typically 10% from the measured ones, but small ones can be far off, and in four salts with nearly degenerate d orbitals Fe's Mössbauer splittings were mostly 1.6 to 3 times too large."}, "notes": ["The gradients are for atoms at rest. Vzz is the tensor's principal value of largest size. A coupling is the size of eQVzz/h, for the isotope's tabulated quadrupole moment Q (Stone, IAEA, INDC(NDS)-0833, 2021). A site's number counts its element's sites in the structure's order.", "Spin–orbit coupling is left out, which can move the gradients at and beside I. In our tests it moved some heavy elements' by next to nothing, and Bi's in Bi₂Se₃ by over half.", "The gradients are those of the magnetic state, whose order, uneven filling of the orbitals or slight distortion can give a site a gradient or an asymmetry that the structure's symmetry forbids. Where it makes a site's atoms differ, the largest is given. An NQR line leaves out the hyperfine field of that order, which would split it.", "The remaining notes are on the crystal's structure and ground state.", "In our tests on five chlorides and bromides, the gap in r²SCAN with a U was up to 1.5 eV too narrow. We have tested no fluoride, whose gap may be several eV too narrow.", "With spin–orbit coupling a gap in r²SCAN+U+rVV10 is usually too narrow, so it needn't be nearer the real one than the gap without.", "r²SCAN+U+rVV10 can choose the wrong magnetic order, or give one to a crystal that really has none."], "caution": "Some of these results are doubtful; see the notes after them.", "values": {"sites": {"Na1": {"Vzz_1e21_V_per_m2": -1.6, "asymmetry": 0.31, "isotope": "23Na", "quadrupole_coupling_size_MHz": 4.02, "highest_NQR_line_MHz": 2.04}, "Na2": {"Vzz_1e21_V_per_m2": -1.25, "asymmetry": 0.19, "isotope": "23Na", "quadrupole_coupling_size_MHz": 3.15, "highest_NQR_line_MHz": 1.59}, "Na3": {"Vzz_1e21_V_per_m2": -1.6, "asymmetry": 0.99, "isotope": "23Na", "quadrupole_coupling_size_MHz": 4.02, "highest_NQR_line_MHz": 2.32}, "Na4": {"Vzz_1e21_V_per_m2": -1.75, "asymmetry": 0.17, "isotope": "23Na", "quadrupole_coupling_size_MHz": 4.41, "highest_NQR_line_MHz": 2.22}, "Na5": {"Vzz_1e21_V_per_m2": -1.24, "asymmetry": 0.33, "isotope": "23Na", "quadrupole_coupling_size_MHz": 3.12, "highest_NQR_line_MHz": 1.59}, "Na6": {"Vzz_1e21_V_per_m2": 0.79, "asymmetry": 0.58, "isotope": "23Na", "quadrupole_coupling_size_MHz": 1.99, "highest_NQR_line_MHz": 1.05}, "Ni1": {"Vzz_1e21_V_per_m2": 0.181, "asymmetry": 0.33, "isotope": "61Ni", "quadrupole_coupling_size_MHz": 0.709, "highest_NQR_line_MHz": 0.361}, "Ni2": {"Vzz_1e21_V_per_m2": -0.152, "asymmetry": 0.6, "isotope": "61Ni", "quadrupole_coupling_size_MHz": 0.594, "highest_NQR_line_MHz": 0.315}, "I1": {"Vzz_1e21_V_per_m2": 23.6, "asymmetry": 0.05, "Vzz_axis": "along its bonds to Na and Ni", "isotope": "127I", "quadrupole_coupling_size_MHz": 392, "highest_NQR_line_MHz": 118}, "I2": {"Vzz_1e21_V_per_m2": 34.5, "asymmetry": 0.39, "Vzz_axis": "towards a neighbouring Ni", "isotope": "127I", "quadrupole_coupling_size_MHz": 574, "highest_NQR_line_MHz": 167}, "I3": {"Vzz_1e21_V_per_m2": 25.5, "asymmetry": 0.16, "Vzz_axis": "towards a neighbouring Ni", "isotope": "127I", "quadrupole_coupling_size_MHz": 424, "highest_NQR_line_MHz": 127}, "I4": {"Vzz_1e21_V_per_m2": 25.4, "asymmetry": 0.29, "Vzz_axis": "towards a neighbouring Ni", "isotope": "127I", "quadrupole_coupling_size_MHz": 422, "highest_NQR_line_MHz": 125}, "I5": {"Vzz_1e21_V_per_m2": 49.2, "asymmetry": 0.29, "Vzz_axis": "at 45° to its shortest bond (to Ni)", "isotope": "127I", "quadrupole_coupling_size_MHz": 818, "highest_NQR_line_MHz": 242}, "I6": {"Vzz_1e21_V_per_m2": 65.4, "asymmetry": 0.41, "Vzz_axis": "at 47° to its shortest bond (to Ni)", "isotope": "127I", "quadrupole_coupling_size_MHz": 1088, "highest_NQR_line_MHz": 316}, "I7": {"Vzz_1e21_V_per_m2": 26.1, "asymmetry": 0.06, "Vzz_axis": "towards a neighbouring Ni", "isotope": "127I", "quadrupole_coupling_size_MHz": 435, "highest_NQR_line_MHz": 130}, "I8": {"Vzz_1e21_V_per_m2": 30.0, "asymmetry": 0.58, "Vzz_axis": "towards a neighbouring Ni", "isotope": "127I", "quadrupole_coupling_size_MHz": 498, "highest_NQR_line_MHz": 141}, "F1": {"Vzz_1e21_V_per_m2": 1.01, "asymmetry": 0.52}, "F2": {"Vzz_1e21_V_per_m2": 1.44, "asymmetry": 0.43}}}, "structure": {"cell": {"a": 12.165, "b": 10.226, "c": 12.757, "beta": 106.69}, "sites": [["Na", "2a", 0, 0, 0], ["Na", "2a", 0.1349, 0, 0.3608], ["Na", "2a", 0.4065, 0, 0.5207], ["Na", "2a", 0.691, 0, 0.857], ["Na", "4b", 0.2093, 0.1756, 0.6258], ["Na", "4b", 0.2763, 0.3221, 0.096], ["Ni", "2a", 0.3361, 0, 0.9718], ["Ni", "2a", 0.7839, 0, 0.4551], ["I", "2a", 0.2524, 0, 0.164], ["I", "2a", 0.4309, 0, 0.8046], ["I", "2a", 0.6688, 0, 0.6146], ["I", "2a", 0.8788, 0, 0.2877], ["I", "4b", 0.0031, 0.3121, 0.0803], ["I", "4b", 0.1208, 0.3108, 0.3477], ["I", "4b", 0.1791, 0.1864, 0.8706], ["I", "4b", 0.4242, 0.3055, 0.563], ["F", "2a", 0.2296, 0, 0.5318], ["F", "2a", 0.8211, 0, 0.0099]], "relaxed_in": "r²SCAN+U+rVV10 (U = 2.4 eV on Ni)", "starting_structure": "a calculated one, made by putting other elements into a structure from the Materials Project or the Crystallography Open Database and relaxing it with the learned potential PET-OMat"}, "ground_state": {"method": "r²SCAN+U+rVV10", "program": "our DFT code", "energy_above_hull_meV_per_atom": 150, "magnetic_order": "antiferromagnetic"}, "notes_on_the_results": {"notes": ["By Löwdin's projections, I2's p orbital along the axis of Vzz holds 1.71 electrons, and the two across it 1.91 each on average; I5's p orbital along the axis of Vzz holds 1.56 electrons, and the two across it 1.89 each on average; I6's p orbital along the axis of Vzz holds 1.49 electrons, and the two across it 1.90 each on average. These counts move charge from anions to cations, so they compare only between sites with like neighbours, and to about 0.03 electron. In our tests such counts followed large changes of a gradient, but not always those of about 10%.", "The gradient at Ni1 and Ni2 is less sure than the known error says. In our repeats of gradients over 0.3 × 10²¹ V/m² that passed our other checks, our DFT code's and VASP's sizes differed by over a quarter at 17 of 48 sites of Ni and 12 of 44 of Ir, against 4% of all others.", "Where the asymmetry is near 1, Vzz's sign and axis say little.", "The remaining notes are on the crystal's structure and ground state.", "The crystal's relaxation began in space group F-43m with 12 atoms in the primitive cell, and didn't keep that symmetry.", "Against the structure on which the magnetic orders were first compared, the lowest one's relaxation shifts atoms by up to 0.62 Å.", "The ground state's band edges weren't searched for again with spin–orbit coupling, so its gap with that may be too wide."]}, "run_times": {"this_property": ["Our DFT code, r²SCAN+U+rVV10 single point with electric field gradients (48 atoms, 64 k-points, spin-polarised): 51 min on 16 vCPUs (Intel Xeon).", "Our DFT code, r²SCAN+U+rVV10 single point (48 atoms, 64 k-points, spin-polarised): 25 min on 32 vCPUs (Intel Xeon).", "Together these used 27 vCPU-hours."]}}